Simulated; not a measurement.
{"formula": "CaZnSbF", "space_group": "P4/nmm", "property": "Seebeck coefficient against doping and temperature", "of": {"carriers": "electrons"}, "method": {"name": "Boltzmann equation at a constant relaxation time, on r²SCAN's bands with spin–orbit coupling", "program": "The DFT code and BoltzTraP2 26.3.1", "known_error": "In our tests on 18 doped crystals with gaps under 1 eV in r²SCAN, it missed 76 measured coefficients by 24 μV/K in the median, and nine in ten by under 100. Our checks add no k-points between the lines that a note describes, so a value can occasionally be off by several times what they show, above all where many bands cross near an edge, as in a supercell."}, "notes": ["The undoped values hang on the gap, and the coefficient above all on the assumption that electrons and holes have the same relaxation time. At 300 K they hold only for a perfect crystal, since a real one's defects can outnumber so few carriers.", "Each mass is that of one parabolic band with as many electrons and the same conductivity or Seebeck coefficient. Those are of the electrons alone, and count the undoped crystal's own among them.", "While one sign of carrier conducts, the coefficient depends on how the relaxation time changes with energy, and not on its length. The second set of values has scattering in proportion to the density of states, which in doped crystals missed measurements by more, nearly always falling short, and sometimes had the wrong sign.", "The highest power factor is sought among the dopings of 10¹⁷ to 10²¹ per cm³ that give the coefficient the carriers' own sign, and leave the Fermi level within 0.5 eV of the gap.", "Doping only moves the Fermi level in the static crystal's bands, which is crude at 10²¹ per cm³. Phonon drag and polarons are left out, and whether the crystal can be so doped or so heated isn't calculated.", "The remaining notes are on the crystal's structure and ground state.", "With spin–orbit coupling a gap in r²SCAN is usually too narrow, so it needn't be nearer the real one than the gap without."], "caution": "Some of these results are doubtful; see the notes after them.", "values": {"net_doping_per_cm3": [1e+18, 1e+19, 1e+20, 1e+21], "seebeck_coefficient_microvolt_per_K": {"300 K": [-376, -189, -44, null], "600 K": [-243, -255, -83, null], "900 K": [-74, -182, -116, null]}, "seebeck_coefficient_with_scattering_by_density_of_states_microvolt_per_K": {"300 K": [-324, -147, -34, null], "600 K": [-338, -227, -65, null], "900 K": [-247, -232, -90, null]}, "seebeck_coefficient_by_axis_microvolt_per_K": {"a": {"300 K": [-377, -190, -44, null], "600 K": [-242, -256, -83, null], "900 K": [-73, -182, -116, null]}, "c": {"300 K": [-325, -132, -4, null], "600 K": [-333, -190, -26, null], "900 K": [-229, -200, -73, null]}}, "conductivity_over_relaxation_time_1e18_per_ohm_m_s": {"300 K": [0.14, 1.4, 12, null], "600 K": [0.26, 1.3, 11, null], "900 K": [1.3, 1.8, 11, null]}, "conductivity_over_relaxation_time_by_axis_1e18_per_ohm_m_s": {"a": {"300 K": [0.21, 2.0, 18, null], "600 K": [0.39, 1.9, 17, null], "900 K": [1.9, 2.7, 16, null]}, "c": {"300 K": [0.006, 0.05, 0.12, null], "600 K": [0.0058, 0.031, 0.12, null], "900 K": [0.017, 0.028, 0.11, null]}}, "undoped_seebeck_coefficient_microvolt_per_K": {"300 K": -234, "600 K": -113, "900 K": -54}, "undoped_seebeck_coefficient_with_scattering_by_density_of_states_microvolt_per_K": {"300 K": -535, "600 K": -327, "900 K": -246}, "undoped_seebeck_coefficient_by_axis_microvolt_per_K": {"a": {"300 K": -229, "600 K": -111, "900 K": -53}, "c": {"300 K": -712, "600 K": -356, "900 K": -230}}, "undoped_conductivity_over_relaxation_time_1e18_per_ohm_m_s": {"300 K": 0.002, "600 K": 0.21, "900 K": 1.3}, "undoped_conductivity_over_relaxation_time_by_axis_1e18_per_ohm_m_s": {"a": {"300 K": 0.0029, "600 K": 0.31, "900 K": 1.9}, "c": {"300 K": 5.8e-05, "600 K": 0.0038, "900 K": 0.016}}, "undoped_carriers_of_each_sign_per_cm3": {"300 K": 9400000000000000.0, "600 K": 1.1e+18, "900 K": 7e+18}, "fermi_level_above_the_conduction_band_bottom_eV": {"300 K": [-0.05, 0.03, 0.19, null], "600 K": [-0.12, -0.02, 0.18, null], "900 K": [-0.11, -0.06, 0.17, null]}, "conductivity_mass_in_electron_masses": {"300 K": [0.2, 0.2, 0.24, null], "600 K": [0.22, 0.22, 0.25, null], "900 K": [0.23, 0.24, 0.26, null]}, "seebeck_mass_in_electron_masses": {"300 K": [0.4, 0.41, 0.32, null], "600 K": [0.38, 0.37, 0.31, null], "900 K": [0.35, 0.34, 0.31, null]}, "highest_power_factor_over_relaxation_time_1e10_W_per_m_K2_s": {"300 K": 5.2, "600 K": 11, "900 K": 16}, "doping_at_that_power_factor_per_cm3": {"300 K": 2e+19, "600 K": 3e+19, "900 K": 6e+19}, "seebeck_coefficient_at_that_power_factor_microvolt_per_K": {"300 K": -145, "600 K": -164, "900 K": -150}, "gap_of_these_bands_eV": 0.37}, "structure": {"origin_choice": 2, "cell": {"a": 4.162, "c": 9.204}, "sites": [["Ca", "2c", 0.25, 0.25, 0.3717], ["Zn", "2a", 0.75, 0.25, 0], ["Sb", "2c", 0.25, 0.25, 0.812], ["F", "2b", 0.75, 0.25, 0.5]], "relaxed_in": "r²SCAN", "starting_structure": "a calculated one from the Alexandria database"}, "ground_state": {"method": "r²SCAN", "program": "dft", "energy_above_hull_meV_per_atom": 44, "magnetic_order": "none"}, "notes_on_the_results": {"notes": ["The undoped crystal's own electrons and holes change the coefficient by 10 μV/K or more up to 10¹⁸ per cm³ at 600 K and up to 10¹⁹ at 900 K, and the second set's often at heavier doping and lower temperature too. Those values hang on the gap, and on giving electrons and holes the same relaxation time. r²SCAN usually makes a gap too narrow. HSE06 gives these bands a gap of 0.76 eV.", "The bands have a gap of 0.37 eV, against a gap of 0.54 eV without spin–orbit coupling.", "Within 0.3 eV of their bottom, the conduction bands have minima at Γ (one valley).", "The sums count the calculated bands' states within 1.2 eV of the band edges, with BoltzTraP2's limit on the Fermi function's argument (fd._FD_XMAX) set to 60. For the second set, our script finds the mean squared velocity at each energy in bins of 0.005 meV, on up to eight randomly shifted k-meshes.", "BoltzTraP2 interpolated the bands from 809 k-points that symmetry leaves distinct, and misses further points near the edges by about 1 meV. The crystal's lattice planes lie up to 9.2 Å apart, so each k-point near a band edge was put on a line of 16 across the zone, at right angles to those planes. As a check, the sums were repeated with lines of half as many, and with a Fourier series that is smoother from one line to the next, each time with other random shifts. That changes the given tables of Seebeck coefficients and conductivities by 1% or less, with a coefficient's size taken as at least 86 μV/K and at most 500.", "A null Seebeck coefficient at one doping is where the Fermi level would lie over 0.5 eV beyond the gap, which wasn't calculated.", "The values without an axis are for grains of all orientations side by side. It can conduct under 5% as well along c as it does at best, so the coefficient there is of little use, and a few carriers of the other sign can set it.", "The remaining notes are on the crystal's structure and ground state.", "Without spin–orbit coupling, a narrow gap in r²SCAN of a compound of Sb, Te, Hg or Tl can be too wide as well as too narrow."]}, "run_times": {"this_property": ["r²SCAN+SOC single point with band energies, 4 runs (8 atoms, 128 k-points): from 10 s (bands at 40 k-points) to 46 s (bands at 98 k-points) on 16 vCPUs (Intel Xeon), summing to 1.9 min.", "r²SCAN+SOC single point with band energies, 2 runs (8 atoms, 128 k-points, bands at 213 k-points): 3.7 to 6.7 min each on 4 vCPUs (Intel Xeon).", "BoltzTraP2, band interpolation and Boltzmann transport, 3 runs (8 atoms, 6 bands): from 20 s to 30 s (both of those: 809 irreducible k-points) on 4 vCPUs (AMD EPYC), summing to 72 s.", "BoltzTraP2, band interpolation and search for valleys (8 atoms, 6 bands, 389 irreducible k-points): 13 s on 4 vCPUs (AMD EPYC).", "Together these used 77 vCPU-minutes."]}}